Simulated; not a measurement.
{"material": "amorphous AlTaO₄ on monolayer WS₂", "family": "amorphous insulators on monolayer channels", "design": {"channel": "WS2", "host": "Ta", "guest": "Al", "share": 0.5, "nitrogen": 0}, "what": "one periodic stack of amorphous AlTaO₄ and monolayer WS₂, with two interfaces", "formula": "Al20Ta20W12H8O84S24", "method": "A stack is periodic, with one perfect trigonal prismatic sheet of 12 formula units between the two faces of a film of the insulator. The film was melted and quenched alone by the learned potential PET-MAD, with every mass set to 25 u, and four hydrogens on each face, which extra anions balance (two H₂O in an oxide). Restraints kept it within 21 Å, the anions apart, and each hydrogen on an anion near its face. That potential, with D3's dispersion, laid the sheet on the film and set the stack's height. Then r²SCAN+rVV10 relaxed its atoms for up to about eight steps at Γ, and r²SCAN at one other k-point lined up the sheet and the film's middle by the potentials at their atoms. The insulator's edges are medians over 6 cells of the glass alone, which PET-MAD quenched and r²SCAN relaxed. They are from PBE0 with 1/ε∞ of exact exchange, in one snapshot of PET-MAD's zero-point and 300 K vibrations. The sheet is cut from the 2H crystal, as r²SCAN+rVV10 relaxes that. Its edges are the free sheet's in HSE06, each moved as spin–orbit coupling moves r²SCAN's. The code is our DFT code, but for the crystal, the spin–orbit shifts and the glass's ε∞, which are VASP's.", "check_against_measurements": {"summary": "This method failed its check, against 20 barriers for holes by photoemission on MoS₂ and WS₂ of one or more layers. A change of insulator was 1.31 eV off (root mean square), where 0.5 was allowed and predicting no change gives 1.28. The values were 1.0 eV off, and the worst, one each of TiO₂ and ZnO, 2.5 eV. Three changes of channel on silica were 0.95 eV off, against 0.57. Six conduction edges by internal photoemission were from 0.4 eV too low to 1.4 eV too high. These figures are from before hydrogen was tethered to the anions in the melt. The channel's gap, which the barrier for electrons subtracts, is unchecked, as are the density, the permittivity and the bonds.", "properties": {}}, "caveats": ["The barriers rest on the dipoles of the film's faces, which the potential and the assumed amount of hydrogen set, and the standard errors leave that out. The potential feels no long-range field, and nothing keeps a film unpolarised. So a stack's barriers are for the film's middle, between faces whose own can differ by 2 eV. An insulator that is grown on a sheet may meet it quite differently, and its screening of the sheet's gap isn't included.", "A stack has a gap if r²SCAN gives it over 0.3 eV at its one k-point. The others are averaged in, and the mean is unsound if they are the majority.", "By our own rule, a cell is partly crystallised if its cations' strongest Bragg peak is over half a perfect crystal's. Glassy ones have 0.15 to 0.4 of it, and some lie between.", "The hybrid's gaps of these glasses can miss those of real films by about 2 eV either way. Silica's is 9.9 eV against a measured 8.9 (Afanas'ev and Stesmans, 2000).", "The quick quench leaves defects in some films, such as molecules of water, or silicon with under four anions."], "against_photoemission": "This very pair wasn't compared. In the check's Al₂O₃ on monolayer WS₂, the barrier for holes is 0.32 eV above one group's measured value. This design may miss by another amount.", "this_stack": {"electron_barrier_ev": 0.87, "hole_barrier_ev": 3.402, "r2scan_gap_at_one_k_point_ev": 2.468}, "mean_of_all_stacks": {"electron_barrier_ev": 1.162, "hole_barrier_ev": 3.11, "percent_with_a_gap": 100.0}, "partly_crystallised": false, "strongest_bragg_peak_of_the_cations": 0.212, "closest_pair_across_without_hydrogen": {"atoms": "S–O", "angstrom": 3.07}, "hydrogens_on_no_anion": 0, "oxygens_with_two_or_more_hydrogens": 2, "quench_ps": 14.4, "structure_from_learned_potential": {"lattice_angstrom": [[10.97, 0.0, 0.0], [-5.485, 9.5, 0.0], [0.0, 0.0, 26.967]], "sites_fractional": [["W", 0.1647, 0.6575, 0.0585], ["S", 0.8315, 0.3245, 0.9997], ["S", 0.8299, 0.3239, 0.1155], ["W", 0.3308, 0.9904, 0.0578], ["S", 0.9989, 0.6577, 0.001], ["S", 0.9969, 0.6566, 0.1163], ["W", 0.1645, 0.1571, 0.0578], ["S", 0.8314, 0.8245, 0.0002], ["S", 0.83, 0.8237, 0.1159], ["W", 0.3307, 0.4911, 0.0577], ["S", 0.9976, 0.1578, 0.0006], ["S", 0.9978, 0.1577, 0.1159], ["W", 0.4967, 0.8249, 0.0582], ["S", 0.1639, 0.491, 0.0002], ["S", 0.1639, 0.4901, 0.1159], ["W", 0.4977, 0.3238, 0.0569], ["S", 0.1632, 0.9898, 0.0], ["S", 0.1641, 0.991, 0.1156], ["W", 0.6642, 0.6579, 0.0575], ["S", 0.3304, 0.3243, 0.9995], ["S", 0.3324, 0.3247, 0.1147], ["W", 0.8301, 0.9904, 0.0582], ["S", 0.4975, 0.6583, 0.9999], ["S", 0.4972, 0.6579, 0.1155], ["W", 0.6638, 0.1573, 0.0576], ["S", 0.33, 0.8232, 0.0], ["S", 0.3304, 0.8245, 0.1164], ["W", 0.8314, 0.4905, 0.0578], ["S", 0.4974, 0.1567, 0.9994], ["S", 0.4975, 0.1587, 0.1154], ["W", 0.9973, 0.8236, 0.0583], ["S", 0.6654, 0.4918, 0.9994], ["S", 0.6639, 0.4904, 0.1147], ["W", 0.997, 0.3244, 0.0581], ["S", 0.6635, 0.9903, 0.0003], ["S", 0.6642, 0.9916, 0.1161], ["Ta", 0.5323, 0.4955, 0.5441], ["Ta", 0.016, 0.9079, 0.3877], ["O", 0.1704, 0.5819, 0.5052], ["Al", 0.736, 0.025, 0.8542], ["O", 0.3434, 0.7842, 0.6806], ["O", 0.0663, 0.8728, 0.3264], ["O", 0.9529, 0.0779, 0.271], ["Ta", 0.4013, 0.6829, 0.6391], ["O", 0.0367, 0.1442, 0.6461], ["Al", 0.85, 0.7141, 0.4866], ["O", 0.2122, 0.2425, 0.4613], ["Al", 0.6359, 0.532, 0.6622], ["O", 0.3646, 0.6631, 0.8546], ["Al", 0.678, 0.0443, 0.5934], ["O", 0.8102, 0.997, 0.9054], ["Al", 0.3471, 0.6319, 0.5316], ["O", 0.7326, 0.3131, 0.4918], ["O", 0.2719, 0.6848, 0.7728], ["O", 0.0215, 0.0233, 0.7451], ["O", 0.013, 0.478, 0.667], ["O", 0.9244, 0.4697, 0.3191], ["O", 0.9502, 0.4729, 0.5613], ["O", 0.0877, 0.7606, 0.7195], ["Al", 0.7054, 0.8341, 0.6621], ["Al", 0.3531, 0.487, 0.233], ["O", 0.8079, 0.3086, 0.7756], ["O", 0.5674, 0.3249, 0.2955], ["O", 0.0452, 0.7273, 0.6101], ["O", 0.6624, 0.8568, 0.8219], ["O", 0.5238, 0.5135, 0.215], ["O", 0.4209, 0.4992, 0.2946], ["Al", 0.3882, 0.4581, 0.7165], ["O", 0.8053, 0.1956, 0.6268], ["O", 0.51, 0.3979, 0.699], ["O", 0.4289, 0.4345, 0.3858], ["Ta", 0.9872, 0.632, 0.6694], ["O", 0.4364, 0.7383, 0.3105], ["O", 0.6714, 0.6031, 0.5001], ["Ta", 0.1515, 0.2934, 0.5182], ["Al", 0.4541, 0.8998, 0.3323], ["O", 0.6945, 0.6168, 0.3372], ["O", 0.3329, 0.8838, 0.2849], ["O", 0.8046, 0.5802, 0.6828], ["O", 0.0628, 0.0911, 0.3887], ["Al", 0.0972, 0.1701, 0.7085], ["Ta", 0.9938, 0.3009, 0.6412], ["O", 0.9158, 0.23, 0.3597], ["Al", 0.3379, 0.0002, 0.4217], ["O", 0.2492, 0.8651, 0.5352], ["Ta", 0.2707, 0.2582, 0.3928], ["O", 0.4575, 0.5851, 0.764], ["O", 0.083, 0.3926, 0.8173], ["O", 0.2838, 0.594, 0.2259], ["O", 0.0181, 0.612, 0.8071], ["O", 0.2185, 0.8992, 0.7928], ["O", 0.857, 0.8612, 0.6325], ["Ta", 0.1092, 0.6834, 0.5473], ["O", 0.8079, 0.9086, 0.3543], ["O", 0.1045, 0.3541, 0.5847], ["O", 0.2345, 0.2185, 0.3188], ["O", 0.7916, 0.5542, 0.2463], ["O", 0.1189, 0.1316, 0.5526], ["O", 0.2721, 0.2707, 0.7289], ["O", 0.9596, 0.4167, 0.2214], ["O", 0.7189, 0.4125, 0.8628], ["O", 0.5768, 0.6564, 0.6688], ["Ta", 0.8204, 0.0691, 0.3215], ["Ta", 0.4652, 0.7368, 0.7972], ["O", 0.9095, 0.6662, 0.8938], ["O", 0.8408, 0.7661, 0.4238], ["O", 0.4592, 0.7975, 0.5093], ["Al", 0.9466, 0.2758, 0.778], ["O", 0.2255, 0.3085, 0.221], ["Ta", 0.6229, 0.4997, 0.2812], ["Ta", 0.0278, 0.4336, 0.3644], ["Ta", 0.3229, 0.8871, 0.7388], ["O", 0.503, 0.2506, 0.7866], ["Ta", 0.1467, 0.1494, 0.2605], ["Al", 0.4277, 0.9312, 0.5185], ["O", 0.9199, 0.8537, 0.5288], ["O", 0.6302, 0.4978, 0.5998], ["O", 0.6432, 0.1132, 0.8558], ["O", 0.2685, 0.6646, 0.5898], ["Ta", 0.3779, 0.5691, 0.3538], ["Ta", 0.6625, 0.2717, 0.8206], ["O", 0.3596, 0.1557, 0.3964], ["O", 0.1145, 0.6051, 0.8987], ["O", 0.0143, 0.2728, 0.7181], ["O", 0.5619, 0.075, 0.5567], ["Al", 0.9388, 0.5386, 0.2583], ["O", 0.9886, 0.288, 0.4922], ["Ta", 0.9255, 0.4228, 0.4943], ["O", 0.1974, 0.5811, 0.3304], ["O", 0.3701, 0.0616, 0.7096], ["O", 0.1769, 0.0063, 0.2388], ["Al", 0.4155, 0.2297, 0.7314], ["O", 0.3367, 0.4621, 0.5169], ["O", 0.5963, 0.8867, 0.6305], ["Ta", 0.8494, 0.9244, 0.7768], ["O", 0.3862, 0.9024, 0.388], ["Ta", 0.1558, 0.5802, 0.8328], ["O", 0.635, 0.0177, 0.3256], ["O", 0.475, 0.6253, 0.5784], ["O", 0.4849, 0.3101, 0.5281], ["O", 0.9608, 0.6415, 0.4968], ["O", 0.8904, 0.7849, 0.7939], ["O", 0.1021, 0.6956, 0.2559], ["O", 0.9785, 0.48, 0.4239], ["O", 0.8752, 0.1031, 0.8068], ["Al", 0.1682, 0.8703, 0.276], ["Ta", 0.9414, 0.9798, 0.5775], ["Al", 0.269, 0.6926, 0.2735], ["O", 0.5279, 0.6991, 0.394], ["O", 0.3044, 0.5077, 0.6716], ["O", 0.8086, 0.0247, 0.5604], ["Al", 0.0407, 0.7708, 0.7858], ["O", 0.1472, 0.9069, 0.4292], ["Al", 0.6974, 0.7353, 0.3798], ["O", 0.1939, 0.4086, 0.3833], ["O", 0.4906, 0.9164, 0.7686], ["O", 0.7948, 0.1851, 0.2608], ["O", 0.7358, 0.8876, 0.7232], ["Al", 0.5598, 0.2068, 0.5131], ["O", 0.4459, 0.0612, 0.4754], ["H", 0.056, 0.4488, 0.2117], ["H", 0.7163, 0.2004, 0.2667], ["H", 0.8719, 0.2747, 0.2427], ["H", 0.5643, 0.5124, 0.1833], ["H", 0.8676, 0.7091, 0.9132], ["H", 0.8314, 0.5747, 0.8816], ["H", 0.0399, 0.63, 0.9038], ["H", 0.8746, 0.074, 0.9258]]}, "structure_after_r2scan": {"lattice_angstrom": [[10.97, 0.0, 0.0], [-5.485, 9.5, 0.0], [0.0, 0.0, 26.967]], "sites_fractional": [["W", 0.155, 0.6344, 0.0587], ["S", 0.8217, 0.3014, 0.9998], ["S", 0.8201, 0.3, 0.1165], ["W", 0.3211, 0.9675, 0.0581], ["S", 0.9886, 0.6343, 0.001], ["S", 0.9881, 0.6343, 0.1171], ["W", 0.1554, 0.1342, 0.0582], ["S", 0.8216, 0.8013, 0.0002], ["S", 0.8205, 0.8007, 0.1167], ["W", 0.3209, 0.4672, 0.0579], ["S", 0.9885, 0.1351, 0.001], ["S", 0.9883, 0.1342, 0.1167], ["W", 0.4874, 0.8017, 0.0582], ["S", 0.1541, 0.4677, 0.0002], ["S", 0.1548, 0.4672, 0.1165], ["W", 0.4882, 0.3008, 0.0573], ["S", 0.1539, 0.9669, 1.0], ["S", 0.1549, 0.9676, 0.1164], ["W", 0.6546, 0.6347, 0.058], ["S", 0.321, 0.3007, 0.9994], ["S", 0.323, 0.3008, 0.1156], ["W", 0.8206, 0.9673, 0.0585], ["S", 0.4876, 0.6348, 0.9998], ["S", 0.4871, 0.6349, 0.1157], ["W", 0.6545, 0.1343, 0.058], ["S", 0.3205, 0.8004, 0.9999], ["S", 0.3214, 0.8019, 0.1167], ["W", 0.8219, 0.4675, 0.0584], ["S", 0.4879, 0.1336, 0.9995], ["S", 0.4878, 0.1347, 0.1161], ["W", 0.9877, 0.8008, 0.0586], ["S", 0.6561, 0.4686, 0.9997], ["S", 0.6541, 0.467, 0.1157], ["W", 0.9877, 0.3015, 0.0586], ["S", 0.654, 0.9675, 0.0002], ["S", 0.6541, 0.968, 0.1166], ["Ta", 0.5341, 0.5, 0.5443], ["Ta", 0.0162, 0.9174, 0.3864], ["O", 0.1726, 0.5847, 0.5059], ["Al", 0.7413, 0.028, 0.8542], ["O", 0.3447, 0.7879, 0.681], ["O", 0.0726, 0.8856, 0.3256], ["O", 0.9584, 0.089, 0.2716], ["Ta", 0.4031, 0.6869, 0.6399], ["O", 0.0374, 0.1469, 0.645], ["Al", 0.854, 0.7224, 0.4867], ["O", 0.212, 0.2553, 0.4598], ["Al", 0.635, 0.5358, 0.6631], ["O", 0.364, 0.6663, 0.8542], ["Al", 0.6791, 0.0488, 0.5928], ["O", 0.8201, 0.9928, 0.902], ["Al", 0.3499, 0.6371, 0.5328], ["O", 0.7309, 0.3171, 0.4908], ["O", 0.2717, 0.6885, 0.7727], ["O", 0.0201, 0.0222, 0.7435], ["O", 0.0116, 0.4805, 0.6674], ["O", 0.9324, 0.4823, 0.319], ["O", 0.9495, 0.476, 0.5607], ["O", 0.0896, 0.7628, 0.7198], ["Al", 0.7072, 0.8397, 0.6614], ["Al", 0.3593, 0.4971, 0.2332], ["O", 0.8093, 0.3105, 0.7751], ["O", 0.5775, 0.3382, 0.2978], ["O", 0.0469, 0.7297, 0.6103], ["O", 0.663, 0.8601, 0.8211], ["O", 0.5286, 0.5179, 0.2163], ["O", 0.4262, 0.5104, 0.2952], ["Al", 0.3855, 0.4595, 0.7175], ["O", 0.8053, 0.1993, 0.627], ["O", 0.5092, 0.402, 0.7], ["O", 0.4343, 0.446, 0.3859], ["Ta", 0.9872, 0.6354, 0.6697], ["O", 0.4442, 0.7513, 0.3103], ["O", 0.677, 0.6077, 0.5015], ["Ta", 0.1518, 0.3012, 0.5175], ["Al", 0.4596, 0.9115, 0.3327], ["O", 0.6984, 0.6318, 0.3377], ["O", 0.34, 0.8966, 0.2848], ["O", 0.8052, 0.5864, 0.6826], ["O", 0.0682, 0.1016, 0.3879], ["Al", 0.0968, 0.1704, 0.7078], ["Ta", 0.994, 0.3051, 0.6413], ["O", 0.9236, 0.2431, 0.3596], ["Al", 0.3364, 0.007, 0.4215], ["O", 0.2507, 0.869, 0.5361], ["Ta", 0.276, 0.2693, 0.3917], ["O", 0.4575, 0.5893, 0.7637], ["O", 0.0861, 0.3929, 0.8161], ["O", 0.2914, 0.6054, 0.2266], ["O", 0.018, 0.61, 0.8058], ["O", 0.2152, 0.8997, 0.7936], ["O", 0.8589, 0.8664, 0.6321], ["Ta", 0.1107, 0.6872, 0.5472], ["O", 0.8153, 0.9207, 0.3557], ["O", 0.1049, 0.3594, 0.585], ["O", 0.2406, 0.2294, 0.3182], ["O", 0.799, 0.5687, 0.2474], ["O", 0.1203, 0.1394, 0.5511], ["O", 0.2709, 0.2722, 0.7294], ["O", 0.9613, 0.4253, 0.2217], ["O", 0.7262, 0.4184, 0.8616], ["O", 0.5786, 0.6623, 0.6686], ["Ta", 0.8272, 0.082, 0.3218], ["Ta", 0.4652, 0.7411, 0.7972], ["O", 0.9188, 0.682, 0.8884], ["O", 0.8426, 0.7758, 0.4249], ["O", 0.4601, 0.8022, 0.5096], ["Al", 0.9474, 0.2773, 0.7775], ["O", 0.2296, 0.3201, 0.2212], ["Ta", 0.6298, 0.5114, 0.2822], ["Ta", 0.0348, 0.4472, 0.3648], ["Ta", 0.3208, 0.8903, 0.7396], ["O", 0.5051, 0.2516, 0.7866], ["Ta", 0.1518, 0.16, 0.2599], ["Al", 0.4285, 0.9359, 0.5183], ["O", 0.9236, 0.8606, 0.5292], ["O", 0.6257, 0.497, 0.601], ["O", 0.6508, 0.1182, 0.8565], ["O", 0.2705, 0.6681, 0.5903], ["Ta", 0.3841, 0.5825, 0.3537], ["Ta", 0.6658, 0.2745, 0.8209], ["O", 0.3636, 0.166, 0.3975], ["O", 0.1107, 0.6019, 0.8981], ["O", 0.0148, 0.2738, 0.7175], ["O", 0.5633, 0.0803, 0.5563], ["Al", 0.9455, 0.5509, 0.2581], ["O", 0.9861, 0.2929, 0.4923], ["Ta", 0.9235, 0.4273, 0.4937], ["O", 0.2058, 0.5969, 0.3313], ["O", 0.367, 0.0643, 0.7099], ["O", 0.1848, 0.0191, 0.238], ["Al", 0.4158, 0.2331, 0.7322], ["O", 0.3386, 0.4677, 0.518], ["O", 0.5978, 0.8919, 0.6301], ["Ta", 0.8485, 0.9249, 0.776], ["O", 0.3866, 0.9102, 0.3879], ["Ta", 0.1554, 0.5795, 0.8325], ["O", 0.6413, 0.0275, 0.3277], ["O", 0.4789, 0.6318, 0.5788], ["O", 0.484, 0.3141, 0.5277], ["O", 0.9633, 0.6477, 0.4971], ["O", 0.8867, 0.7826, 0.7916], ["O", 0.1091, 0.7073, 0.2559], ["O", 0.9832, 0.4909, 0.4244], ["O", 0.8771, 0.1055, 0.8055], ["Al", 0.1753, 0.8831, 0.2752], ["Ta", 0.9442, 0.9872, 0.5777], ["Al", 0.2763, 0.7056, 0.2734], ["O", 0.5311, 0.7108, 0.3955], ["O", 0.3052, 0.5101, 0.6716], ["O", 0.8099, 0.0292, 0.5599], ["Al", 0.0377, 0.7691, 0.7862], ["O", 0.1464, 0.9143, 0.4284], ["Al", 0.7012, 0.7484, 0.3811], ["O", 0.1991, 0.4189, 0.3818], ["O", 0.4893, 0.9217, 0.7694], ["O", 0.7972, 0.1955, 0.2617], ["O", 0.7359, 0.8939, 0.7223], ["Al", 0.5587, 0.2108, 0.5126], ["O", 0.444, 0.065, 0.4756], ["H", 0.0562, 0.4543, 0.2108], ["H", 0.7187, 0.2105, 0.2684], ["H", 0.8733, 0.2847, 0.2427], ["H", 0.5663, 0.5086, 0.1849], ["H", 0.879, 0.7238, 0.9095], ["H", 0.84, 0.5886, 0.8782], ["H", 0.0408, 0.6329, 0.9028], ["H", 0.8903, 0.063, 0.9232]]}, "definitions": "The barrier for holes is the channel's valence edge less the insulator's, and that for electrons is the insulator's conduction edge less the channel's. By our own rule, the glass's valence edge passes over one filled level for every 20 anions, which in oxides usually puts it 0.2 to 0.7 eV under the highest, and with nitrogen can put it further. Its conduction edge passes over up to as many empty levels that are spread over fewer than ten atoms.", "run_times": ["r²SCAN and HSE06 on the channel in our DFT code, 2 runs (3 to 12 atoms): 22 to 28 s each on 16 vCPUs (AMD EPYC, Intel Xeon).", "melt, quench and vibrations of the glass with PET-MAD, 6 runs (108 atoms): 1,697 to 1,790 s each on 4 vCPUs (AMD EPYC).", "r²SCAN relaxation of the glass in our DFT code, 6 runs (108 atoms): 125 to 575 s each on 16 vCPUs (AMD EPYC).", "levels of the glass in our DFT code, once with HSE06 and twice with dielectric-dependent PBE0, 6 runs (108 atoms): 189 to 618 s each on 16 vCPUs (AMD EPYC, Intel Xeon).", "melt and quench of the film with PET-MAD, 16 runs (132 atoms): 754 to 1,590 s each on 4 vCPUs (Intel Xeon).", "relaxation of the sheet on the film with PET-MAD and D3, 16 runs (168 atoms): 321 to 772 s each on 4 vCPUs (AMD EPYC).", "r²SCAN+rVV10 relaxation of the stack in our DFT code, 16 runs (168 atoms): 78 to 304 s each on 16 vCPUs (AMD EPYC, Intel Xeon)."]}